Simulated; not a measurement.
{"formula": "AgCdGaF6", "space_group": "P-31c", "property": "band gap", "method": {"name": "HSE06, without phonons or spin–orbit coupling, but for the values that name the coupling", "program": "dft", "known_error": "In our tests on 80 compounds of Cu or Ag, HSE06 missed the measured gap by 0.35 eV on average, and was usually too narrow."}, "structure": {"cell": {"a": 5.596, "c": 9.547}, "sites": [["Ag", "2b", 0, 0, 0], ["Cd", "2c", "1/3", "2/3", 0.25], ["Ga", "2d", "2/3", "1/3", 0.25], ["F", "12i", 0.0449, 0.3918, 0.6391]], "relaxed_in": "r²SCAN", "starting_structure": "a calculated one from the Alexandria database"}, "values": {"band_gap_eV": 3.67, "gap_type": "direct", "valence_top_at": "Γ", "conduction_bottom_at": "Γ", "least_direct_gap_eV": 3.67, "band_gap_with_spin_orbit_eV": 3.59}, "ground_state": {"method": "r²SCAN", "program": "dft", "energy_above_hull_meV_per_atom": 39, "band_gap_eV": 2.11, "magnetic_order": "none"}, "notes_on_the_results": {"notes": ["The gap with spin–orbit coupling is HSE06's, less the 0.08 eV that the coupling takes from the gap in r²SCAN on this structure."]}, "run_times": {"this_property": ["HSE06 single point with band energies (18 atoms, 48 k-points, bands at 4 k-points): 71 s on 16 vCPUs (Intel Xeon).", "r²SCAN+SOC single point with band energies (18 atoms, 48 k-points, with a search for the band edges over many further k-points): 21 s on 16 vCPUs (Intel Xeon).", "Together these used 25 vCPU-minutes.", "Of these, the runs added for a study of the band edges with spin–orbit coupling (methods run: r²SCAN+SOC) used 5.6 vCPU-minutes.", "A calculation may also rest on runs that weren't added for it."]}}